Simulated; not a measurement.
{"series": "the step H in the N vacancy → the vacancy + H on a nearby anion, in a cell of charge +2, at the N vacancy of Al₀.₂₅Ga₀.₇₅N in a stack of SiO₂ on the polar faces of Al₀.₂₅Ga₀.₇₅N, by its depth at interface 1, the metal face, (0001), of Al₀.₂₅Ga₀.₇₅N under SiO₂", "what_changes": "its depth, and with it the local bonds and strain, which differ from site to site", "about": "These values are gathered from the members' own records, and the series may have further members that aren't given here. A pair of members is compared in the methods that have both. The methods disagree on it if two put it in opposite orders, each by more than any stated margin, and it's otherwise too close to tell if one is within that margin. Signs are counted likewise. A percentage is null where the mean size is within the margin. Agreement between methods doesn't show that they're right.", "quantities": [{"quantity": "the barrier from the start, in eV", "methods_and_checks": ["Plane-wave PAW DFT, with waves that fade out about a cutoff of 510 eV and end at 561, the one k-point (¼, ¼, ¼) and 0.01 eV of Gaussian smearing. A learned potential proposed each route, and r²SCAN and HSE06 each relaxed its ends and its elastic band, unless a member's note says otherwise. The other hybrids are single points on HSE06's path, and the other functionals on r²SCAN's. Each member has its own lowest route, so the partner atoms can differ, as well as what the series changes. A route has a start and an end. Each is this route's own local minimum, with the reactants or the products side by side, and their lowest form can lie well under it. Against 10 measured activation energies of H₂'s reaction with dangling bonds and of the H's loss, with zero-point terms, HSE06 was 0.35 eV off on average (16% of their size). That missed our marks, but beat predicting no change between like cases. The others' mean misses were: HISS 0.36 eV (17%), r²SCAN 0.39 eV (18%). At the Si and Ge of a channel, its barriers counted from H₂ in the gas were on average 0.33 eV too low (21%), and its energies to free an H atom 0.48 eV too high (18%). Some of the measured barriers count from H₂ dissolved in the oxide, which could move that first error by 0.1 eV (6%) either way. Those are all in Si, SiGe, SiC or SiO₂, and no other material's, passivant's or step's energy was checked."], "members": [{"member": "at a depth of 1.3 Å (N132, which was bonded to three Ga and one Al)", "note": "In HSE06 and r²SCAN an atom over 5 Å away moves by over 0.4 Å between the ends, so the energies may include a change in the stack itself.", "HSE06": 1.47, "HISS": 1.65, "r²SCAN": 1.49}, {"member": "at a depth of 3.9 Å (N92, which was bonded to two Al and two Ga)", "note": "In r²SCAN another route's end, with the products placed otherwise, lies 0.10 eV under this one's, so the barrier from there is that much higher.", "HSE06": 2.11, "HISS": 2.38, "r²SCAN": 2.08}, {"member": "at a depth of 6.4 Å (N72, which was bonded to two Al and two Ga)", "note": "In r²SCAN another route's end, with the products placed otherwise, lies 0.08 eV under this one's, so the barrier from there is that much higher.", "HSE06": 2.39, "HISS": 2.66, "r²SCAN": 2.36}], "agreement": {"margin": 0.05, "all methods": {"on_each_member's_sign": {"agree": 3, "disagree": 0}, "on_each_pair's_order": {"agree": 3, "disagree": 0}}, "HISS against HSE06": {"on_each_member's_sign": {"agree": 3, "disagree": 0}, "on_each_pair's_order": {"agree": 3, "disagree": 0}, "mean_difference": 0.24, "mean_absolute_difference_as_percent_of_the_mean_size": 12.1, "mean_absolute_difference_in_changes_between_members_as_percent_of_their_mean_size": 9.8}, "r²SCAN against HSE06": {"on_each_member's_sign": {"agree": 3, "disagree": 0}, "on_each_pair's_order": {"agree": 3, "disagree": 0}, "mean_difference": -0.0133, "mean_absolute_difference_as_percent_of_the_mean_size": 1.3, "mean_absolute_difference_in_changes_between_members_as_percent_of_their_mean_size": 5.4}}}, {"quantity": "the reverse barrier, in eV", "methods_and_checks": ["Plane-wave PAW DFT, with waves that fade out about a cutoff of 510 eV and end at 561, the one k-point (¼, ¼, ¼) and 0.01 eV of Gaussian smearing. A learned potential proposed each route, and r²SCAN and HSE06 each relaxed its ends and its elastic band, unless a member's note says otherwise. The other hybrids are single points on HSE06's path, and the other functionals on r²SCAN's. Each member has its own lowest route, so the partner atoms can differ, as well as what the series changes. A route has a start and an end. Each is this route's own local minimum, with the reactants or the products side by side, and their lowest form can lie well under it. Against 10 measured activation energies of H₂'s reaction with dangling bonds and of the H's loss, with zero-point terms, HSE06 was 0.35 eV off on average (16% of their size). That missed our marks, but beat predicting no change between like cases. The others' mean misses were: HISS 0.36 eV (17%), r²SCAN 0.39 eV (18%). At the Si and Ge of a channel, its barriers counted from H₂ in the gas were on average 0.33 eV too low (21%), and its energies to free an H atom 0.48 eV too high (18%). Some of the measured barriers count from H₂ dissolved in the oxide, which could move that first error by 0.1 eV (6%) either way. Those are all in Si, SiGe, SiC or SiO₂, and no other material's, passivant's or step's energy was checked."], "members": [{"member": "at a depth of 1.3 Å (N132, which was bonded to three Ga and one Al)", "note": "In HSE06 and r²SCAN an atom over 5 Å away moves by over 0.4 Å between the ends, so the energies may include a change in the stack itself.", "HSE06": 2.18, "HISS": 2.41, "r²SCAN": 2.06}, {"member": "at a depth of 3.9 Å (N92, which was bonded to two Al and two Ga)", "note": "In r²SCAN another route's end, with the products placed otherwise, lies 0.10 eV under this one's, so the barrier from there is that much higher.", "HSE06": 1.0, "HISS": 1.14, "r²SCAN": 0.86}, {"member": "at a depth of 6.4 Å (N72, which was bonded to two Al and two Ga)", "note": "In r²SCAN another route's end, with the products placed otherwise, lies 0.08 eV under this one's, so the barrier from there is that much higher.", "HSE06": 0.82, "HISS": 0.92, "r²SCAN": 0.7}], "agreement": {"margin": 0.05, "all methods": {"on_each_member's_sign": {"agree": 3, "disagree": 0}, "on_each_pair's_order": {"agree": 3, "disagree": 0}}, "HISS against HSE06": {"on_each_member's_sign": {"agree": 3, "disagree": 0}, "on_each_pair's_order": {"agree": 3, "disagree": 0}, "mean_difference": 0.157, "mean_absolute_difference_as_percent_of_the_mean_size": 11.7, "mean_absolute_difference_in_changes_between_members_as_percent_of_their_mean_size": 9.6}, "r²SCAN against HSE06": {"on_each_member's_sign": {"agree": 3, "disagree": 0}, "on_each_pair's_order": {"agree": 3, "disagree": 0}, "mean_difference": -0.127, "mean_absolute_difference_as_percent_of_the_mean_size": 9.5, "mean_absolute_difference_in_changes_between_members_as_percent_of_their_mean_size": 1.5}}}, {"quantity": "the reaction energy, in eV", "methods_and_checks": ["Plane-wave PAW DFT, with waves that fade out about a cutoff of 510 eV and end at 561, the one k-point (¼, ¼, ¼) and 0.01 eV of Gaussian smearing. A learned potential proposed each route, and r²SCAN and HSE06 each relaxed its ends and its elastic band, unless a member's note says otherwise. The other hybrids are single points on HSE06's path, and the other functionals on r²SCAN's. Each member has its own lowest route, so the partner atoms can differ, as well as what the series changes. A route has a start and an end. Each is this route's own local minimum, with the reactants or the products side by side, and their lowest form can lie well under it. Against 10 measured activation energies of H₂'s reaction with dangling bonds and of the H's loss, with zero-point terms, HSE06 was 0.35 eV off on average (16% of their size). That missed our marks, but beat predicting no change between like cases. The others' mean misses were: HISS 0.36 eV (17%), r²SCAN 0.39 eV (18%). At the Si and Ge of a channel, its barriers counted from H₂ in the gas were on average 0.33 eV too low (21%), and its energies to free an H atom 0.48 eV too high (18%). Some of the measured barriers count from H₂ dissolved in the oxide, which could move that first error by 0.1 eV (6%) either way. Those are all in Si, SiGe, SiC or SiO₂, and no other material's, passivant's or step's energy was checked."], "members": [{"member": "at a depth of 1.3 Å (N132, which was bonded to three Ga and one Al)", "note": "In HSE06 and r²SCAN an atom over 5 Å away moves by over 0.4 Å between the ends, so the energies may include a change in the stack itself.", "HSE06": -0.72, "HISS": -0.76, "r²SCAN": -0.57}, {"member": "at a depth of 3.9 Å (N92, which was bonded to two Al and two Ga)", "note": "In r²SCAN another route's end, with the products placed otherwise, lies 0.10 eV under this one's, so the barrier from there is that much higher.", "HSE06": 1.11, "HISS": 1.24, "r²SCAN": 1.21}, {"member": "at a depth of 6.4 Å (N72, which was bonded to two Al and two Ga)", "note": "In r²SCAN another route's end, with the products placed otherwise, lies 0.08 eV under this one's, so the barrier from there is that much higher.", "HSE06": 1.57, "HISS": 1.74, "r²SCAN": 1.66}], "agreement": {"margin": 0.05, "all methods": {"on_each_member's_sign": {"agree": 3, "disagree": 0}, "on_each_pair's_order": {"agree": 3, "disagree": 0}}, "HISS against HSE06": {"on_each_member's_sign": {"agree": 3, "disagree": 0}, "on_each_pair's_order": {"agree": 3, "disagree": 0}, "mean_difference": 0.0867, "mean_absolute_difference_as_percent_of_the_mean_size": 10.0, "mean_absolute_difference_in_changes_between_members_as_percent_of_their_mean_size": 9.2}, "r²SCAN against HSE06": {"on_each_member's_sign": {"agree": 3, "disagree": 0}, "on_each_pair's_order": {"agree": 3, "disagree": 0}, "mean_difference": 0.113, "mean_absolute_difference_as_percent_of_the_mean_size": 10.0, "mean_absolute_difference_in_changes_between_members_as_percent_of_their_mean_size": 2.6}}}]}